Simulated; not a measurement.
{"formula": "Rb2Ni3PdF12", "space_group": "R-3m", "property": "Bader charges", "method": {"name": "r²SCAN+U (U = 2.4 eV on Ni), with Bader's analysis of the density", "program": "our DFT code", "known_error": "In our tests on over 100 crystals, our DFT code's and VASP's mean charges of an element differed by 0.01 e in the median, and by about 0.3 e at most, in perchlorates, where our DFT code's match a calculation with all the electrons."}, "notes": ["Sites are numbered by element in the order of the structure's list, and are given only where an element's atoms differ by 0.05 e or more.", "A Bader charge is not an oxidation state: in a salt it's usually smaller, and in an alloy it also counts how the atoms share the space.", "Our own script averages the atoms' charges, and gives any maximum of the density on a bond between two like atoms of a non-metal or metalloid to those atoms.", "The remaining notes are on the crystal's structure and ground state.", "In our tests on five chlorides and bromides, the gap in r²SCAN with a U was up to 1.5 eV too narrow. We have tested no fluoride, whose gap may be several eV too narrow.", "r²SCAN+U can choose the wrong magnetic order, or give one to a crystal that really has none."], "caution": "The crystal's structure or ground state is in some doubt; see the notes after the results.", "structure": {"cell": {"a": 7.21, "c": 18.139}, "sites": [["Rb", "6c", 0, 0, 0.394], ["Ni", "9d", 0.5, 0, 0.5], ["Pd", "3a", 0, 0, 0], ["F", "18h", 0.1302, 0.8698, 0.9432], ["F", "18h", 0.1333, 0.8667, 0.1916]], "relaxed_in": "r²SCAN+U (U = 2.4 eV on Ni)", "starting_structure": "a calculated one from the Alexandria database"}, "values": {"mean_charges_e": {"Rb": 0.94, "Ni": 1.52, "Pd": 1.86, "F": -0.69}, "charges_of_unlike_sites_e": {"F1": -0.61, "F2": -0.77}, "mean_basin_volumes_Å3": {"Rb": 29.3, "Ni": 8.6, "Pd": 10.6, "F": 14.5}}, "ground_state": {"method": "r²SCAN+U", "program": "our DFT code", "energy_above_hull_meV_per_atom": 56, "magnetic_order": "ferrimagnetic", "kind_of_order_is_decided_in_this_method": false}, "notes_on_the_results": {"notes": ["The remaining notes are on the crystal's structure and ground state.", "The magnetic order is undecided, since the lowest states are too close to rank with confidence."]}, "run_times": {"this_property": ["Our DFT code, r²SCAN+U single point with Bader charges (18 atoms, 150 k-points, spin-polarised): 19 s on 16 vCPUs (AMD EPYC)."]}}